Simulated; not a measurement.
{"film": "amorphous In–Zn oxide (In:Zn = 1:3)", "defect": "one added H", "series": "Added H atoms in amorphous In–Zn oxide (In:Zn = 1:3), from site to site", "method": "Plane-wave PAW DFT in our DFT code, at the one k-point (¼, ¼, ¼) and at the film's own fixed lattice. r²SCAN found the structures, with the middle of a smooth cutoff at 330 eV in the searches and then at 540 eV. HSE06, DD-PBE0 and HISS are single points at those structures, at 510 eV. DD-PBE0 has 1/ε∞ = 0.252 of exact exchange, by the film's calculated ε∞, and HISS is a double range-separated hybrid. An even number of electrons was relaxed without spin, and then tested for a lower magnetic state in r²SCAN, but in the hybrids only at saddles with a narrow gap. \"HSE06, relaxed\" is no single point, but has each structure converged again in HSE06. At each charge DFT relaxed starting structures about the site, and for a full shell that stayed there a learned potential proposed more. The lowest form at the site was taken, which needn't be the lowest in the cell. Where hops were searched, it then settled, step by step, into any lower minimum that it reaches with its electrons kept, either over less than 0.2 eV or, if that minimum is no hop away, by a way no higher than its lowest hop. Values are for the settled form unless they say otherwise. H was searched throughout one sphere, of radius 3.5 Å about an O, so its forms lie at different places. At +1 it's a hydroxyl. At −1 it was searched as H⁻ on metal, and separately as a hydroxyl beside two electrons that metals trap within 4.2 Å of the H, and a level takes the lower of those in each method unless it says otherwise. That second search mostly began by drawing two metals together as the O between them made way. It had no learned potential, hops or settling, so how fast its form arises is unknown, and charge 0 wasn't started from it. A formation energy has the Fermi level at the conduction edge, counts O from ½O₂ and H from ½H₂ at rest, and has Kumagai and Oba's correction for a charge's images. A level (q/q′) is the Fermi level at which those charges tie. Levels are counted from the same method's conduction edge in the perfect cell, with its atoms at rest, so a negative one is in the gap and a positive one in the band. That edge is at Γ, from a 2×2×2 mesh. Electrons that spread over more than a quarter of the atoms are the band's, and give no value. Atoms' shares and charges, lengths and harmonic wavenumbers are r²SCAN's. A free energy adds the ideal gas and three modes for each atom that comes or goes, and no other change in the film's vibrations or edges. To see whether the glass itself had relaxed, each full shell's form was undone, with any missing O put back in the best of up to 25 holes. A form one hop away wasn't, and may include such a gain. It's the end of one of the lowest few hops, and others may end lower. In, Ga and Zn count as bonded to O within 2.65, 2.35 and 2.5 Å, and to H within 2.45, 2.2 and 2.25. A bond to O is broken or made if it passes that by 0.15 Å on both sides. Coordinates are in Å from the O, the vacant site, the H or the middle of two H.", "film's_making": "The film is modelled by 7 cubic, periodic and stoichiometric cells of 153 atoms, with no surface and no hydrogen of their own. A learned potential cooled each from a melt, at 30 K/ps from 1,900 to 700 K, at no pressure. Most compositions were cooled more slowly, but those like this one then tend to crystallise. 3 more of this film's cells were dropped for beginning to crystallise. r²SCAN relaxed the cells to zero pressure, though a cube keeps a shear stress of about 1 GPa, and aged them: it put a vacancy (neutral, and +2) or a proton at each O, or a hydride beside each metal atom, relaxed, undid that and relaxed again, and kept any form that was over 0.04 eV lower with no O–O or metal–metal bond. A wider search can still find lower ones. A sputtered or ALD film isn't made so, and its structure may differ.", "known_errors": "At 34 sites r²SCAN's search was repeated with twice the effort and another seed. Of their 60 forms, 49 kept their energy within 0.05 eV. Seven came out lower, by up to 0.4 eV (about 30% of r²SCAN's gap), and four higher, by up to 0.75. Forms in five compositions were relaxed again in cells eight times as large, in r²SCAN at the lower cutoff and with no new search. Some bare vacancies then gave their electrons to the band, and fell by 0.4 to 1.5 eV (30% of r²SCAN's gap or more), so the small cell can hold forms that a film wouldn't. They were all three neutral ones whose filled level lay within 0.3 eV of the conduction edge, three of 13 from there to 0.7, and seven of nine at +1 within 0.6, but none of 13 deeper forms. With electrons kept at the defect, 39 levels moved by 0.05 eV (root mean square; 4% of that gap), and 81 formation energies by 0.06, but 20 others, in which more than five atoms move over 0.5 Å, by 0.18 (15%). At the same structures, 16 r²SCAN levels differed in VASP by 0.04 eV, and 40 formation energies by 0.07 (root mean squares; 3 and 5% of the gap). From each method's conduction edge, 29 levels lay on average 0.57 eV higher in r²SCAN than in the RPA with G₀W₀'s edge, and 0.40 higher in HSE06 (19 and 14% of G₀W₀'s gap). DD-PBE0's and HISS's differed from the RPA's by 2 and 5% of it (root mean squares), though their gaps are 17% wider. Those tests were made before the hydroxyl was searched at −1. With about twice the starts its energy stayed within 0.05 eV at 17 of 24 sites, fell at six, by up to 0.3 eV (about 25% of r²SCAN's gap), and rose at one, by 0.4. A site then also starts from the whole cell's other minima, which lowered about one in eight, by a median of 0.3 eV and up to 1.2. Others may be missed by as much. In cells eight times as large, 20 forms with two electrons trapped beside one H were relaxed again too. Five of the nine whose filled level lay over r²SCAN's conduction edge or within 0.3 eV of it gave them to the band, but none of 11 deeper ones. With their electrons kept, their levels moved by 0.05 eV (root mean square; 3% of r²SCAN's gap). With the hydroxyl, 13 r²SCAN levels differed in VASP by 0.02 eV (2% of the gap), and 11 lay on average 0.57 eV over the RPA's, HSE06's 0.36 over, DD-PBE0's 0.04 under and HISS's 0.06 over (19, 12, 1 and 2% of G₀W₀'s gap). The correction for images puts its whole charge at the H, which by a model of two point charges lowers its level by about 0.02 eV.", "lab_check": "We found no measured thermodynamic level or formation energy of this defect in an amorphous film, so those and their trends with composition are unchecked. r²SCAN and HSE06 make H a shallow donor in crystalline ZnO, In₂O₃ and β-Ga₂O₃, as H or muonium is observed to be, while DD-PBE0 and HISS put its (+1/−1) level 0.3 eV under β-Ga₂O₃'s conduction edge. In dense amorphous InGaZnO₄ each method makes the lowest H⁺ stabler than the lowest H⁻ up to the conduction edge, in all eight cells, and in HSE06 no neutral atom was stable at any of 58 sites, as measured carriers and muons imply. A hydroxyl beside two trapped electrons, which was searched after that check, is stabler than the cell's lowest H⁺ at the edge in one of them in DD-PBE0 and HISS, and in none in r²SCAN or HSE06. With no bar set, H⁻'s filled level there (at the 50 or so sites where it stood out from the valence band) was on average 27% shallower in HSE06 than a measured state that grows with H but may be OH's, and 3 to 6% deeper in HISS and DD-PBE0. Five of hydrogen's harmonic wavenumbers in crystalline ZnO and In₂O₃ were 5.3% from measured ones in r²SCAN (root mean square, with the stretches' anharmonicity taken out), which just misses our bar of 5%. HSE06's gap of amorphous InGaZnO₄ is 21% under measured ones, and DD-PBE0's and HISS's are 8 to 9% over.", "cell": {"atoms": "In18 Zn54 O81", "side_Å": 12.46, "film's_density_g/cm³": 6.03}, "site": "cell 6, site 146, an O that was chosen at random, apart from its cell's others", "cell's_gap_eV": {"r²SCAN": 0.94, "HSE06": 2.08, "DD-PBE0": 2.78, "HISS": 2.96, "HSE06, relaxed": 2.11}, "calculated_static_permittivity_in_the_correction": 13.3, "charges": [{"charge": "+1", "starting_structures": "53, of which 13 went to another place or bonding", "hydrogen_is": "a hydroxyl", "hydrogen": [{"nearest_O_Å": 0.979, "next_O_Å": 1.96, "between_those_O_Å": 2.92, "nearest_O's_metals": "Zn at 2.06 Å (4 O), Zn at 2.07 Å (4 O), In at 2.18 Å (6 O)", "Bader_charge_e": 0.58}], "from_the_chosen_site_Å": 2.7, "film's_change": {"furthest_move": "O by 0.30 Å"}, "atoms_within_3.5_Å_xyz": "H 0.00 0.00 0.00; O 0.17 -0.83 0.48; O -0.60 1.43 -1.20; Zn 1.04 -1.73 -1.17; Zn -1.19 2.08 0.58; Zn -1.63 -0.21 -1.87; Zn -1.64 -1.37 1.32; In 0.86 -0.14 2.43; O 2.10 -0.20 -1.66; O 0.20 1.84 1.95; Zn 1.14 1.45 -2.06; O -2.61 -0.95 -0.32; O -0.45 -1.60 -2.49; O 2.89 0.29 1.63; O -1.31 -0.63 3.03; Zn 3.36 0.34 -0.28", "H's_wavenumbers_cm⁻¹": [3455, 1044, 829], "formation_energy_eV": {"r²SCAN": -0.92, "HSE06": -0.7, "DD-PBE0": -0.4, "HISS": -0.37, "HSE06, relaxed": -0.68}, "of_which_the_images'_correction_in_r²SCAN_eV": 0.12, "to_add_for_a_free_energy_eV": {"for its H, against 0.05 bar of H₂": {"100 °C": 0.45}}}, {"charge": "0", "searched_without": "any start from the hydroxyl beside trapped electrons, which with one electron may be a form too, and the lowest", "starting_structures": "2, of which 1 gave electrons to the conduction band", "hydrogen_is": "H on metal", "hydrogen": [{"nearest_O_Å": 2.425, "its_metals": "Zn at 1.63 Å (3 O), Zn at 1.70 Å (3 O)", "Bader_charge_e": -0.31}], "from_the_chosen_site_Å": 1.47, "film's_change": {"furthest_move": "O by 1.19 Å", "move_over_0.5_Å": "2 O", "bonds_broken": "2 Zn–O", "bonds_made": "1 Zn–O"}, "formation_energy_eV": {"r²SCAN": 1.7, "HSE06": 2.31, "DD-PBE0": 2.33, "HISS": 2.62}}, {"charge": "−1", "searched_as": "H⁻ on metal", "starting_structures": "45, of which 4 went to another place or bonding and 5 gave electrons to the conduction band", "hydrogen_is": "H on metal", "hydrogen": [{"nearest_O_Å": 2.475, "its_metals": "Zn at 1.64 Å (3 O), Zn at 1.68 Å (3 O)", "Bader_charge_e": -0.41}], "from_the_chosen_site_Å": 1.63, "film's_change": {"furthest_move": "O by 1.23 Å", "move_over_0.5_Å": "2 O", "bonds_broken": "2 Zn–O", "bonds_made": "1 Zn–O"}, "atoms_within_3.5_Å_xyz": "H 0.00 0.00 0.00; Zn 0.50 1.23 0.95; Zn -1.67 -0.06 -0.12; O -1.36 -0.57 -1.99; O 0.17 0.08 2.58; Zn 0.46 -0.55 -2.57; O -0.60 -2.65 0.22; O 1.40 1.20 -2.14; In 0.19 -2.09 2.05; O -2.35 1.29 1.24; O -0.03 3.04 0.20; O 2.37 1.64 1.01; O 2.24 -1.70 1.21; Zn 2.66 -1.60 -0.70; O 1.41 -2.16 -2.07; Zn 2.93 -0.01 1.84; Zn -1.99 2.85 0.19", "H's_wavenumbers_cm⁻¹": [1614, 1127, 604], "highest_filled_Kohn–Sham_level_with_over_8%_on_H,_where_near_or_over_the_valence_edge_eV": {"r²SCAN": -0.52, "HSE06": -1.56, "DD-PBE0": -2.27, "HISS": -2.37, "HSE06, relaxed": -1.61}, "formation_energy_eV": {"r²SCAN": 1.09, "HSE06": 0.96, "DD-PBE0": 0.64, "HISS": 0.61, "HSE06, relaxed": 0.93}, "of_which_the_images'_correction_in_r²SCAN_eV": 0.11, "to_add_for_a_free_energy_eV": {"for its H, against 0.05 bar of H₂": {"100 °C": 0.32}}}, {"charge": "−1", "searched_as": "a hydroxyl beside two trapped electrons", "starting_structures": "93, of which 53 gave electrons to the conduction band and 8 trapped their charge elsewhere in the film", "hydrogen_is": "a hydroxyl", "hydrogen": [{"nearest_O_Å": 0.969, "next_O_Å": 2.41, "between_those_O_Å": 2.82, "nearest_O's_metals": "Zn at 2.03 Å (4 O), Zn at 2.11 Å (3 O), Zn at 2.16 Å (4 O)", "Bader_charge_e": 0.54}], "trapped_electrons": {"of_the_highest_filled_level": "Zn with 3 O has 16% (and gains 0.43 e), Zn with 3 O has 16% (and gains 0.42 e), In with 5 O has 4% (and gains 0.17 e)", "closest_of_those_metals": "Zn–Zn at 2.45 Å, against 2.94 in the perfect film"}, "from_the_chosen_site_Å": 2.69, "film's_change": {"furthest_move": "O by 1.85 Å", "move_over_0.5_Å": "2 O and 2 Zn", "bonds_broken": "1 In–O and 2 Zn–O", "bonds_made": "1 Zn–O"}, "atoms_within_3.5_Å_xyz": "H 0.00 0.00 0.00; O -0.72 -0.63 -0.16; Zn -0.63 -0.42 -2.26; O 1.24 0.08 -2.06; Zn -0.62 -1.77 1.52; O 2.19 -0.89 0.61; Zn 1.92 -1.53 -1.23; Zn -2.75 0.05 0.10; Zn -1.24 1.63 2.02; In 1.63 0.17 2.41; O -2.25 1.89 0.40; Zn 1.79 1.90 -1.41; O -1.37 -0.27 2.63; Zn -1.22 2.59 -1.05; O 0.64 2.09 2.35; O 0.62 3.23 -0.65; O -1.10 1.53 -2.80; O 0.99 -1.90 2.62", "H's_wavenumbers_cm⁻¹": [3675, 884, 527], "trapped_electrons'_Kohn–Sham_level_eV": {"r²SCAN": 0.24, "HSE06": -0.2, "DD-PBE0": -0.83, "HISS": -0.53, "HSE06, relaxed": -0.38}, "formation_energy_eV": {"r²SCAN": 1.35, "HSE06": 1.26, "DD-PBE0": 0.97, "HISS": 1.22, "HSE06, relaxed": 1.22}, "of_which_the_images'_correction_in_r²SCAN_eV": 0.09, "to_add_for_a_free_energy_eV": {"for its H, against 0.05 bar of H₂": {"100 °C": 0.43}}, "relaxed_at_+1,_in_r²SCAN_at_the_lower_cutoff": {"over_the_form_given_at_+1_eV": 0.71, "film's_furthest_atom_from_its_first_place_Å": 0.88}}], "level_(+1/−1)_from_the_conduction_edge_eV": {"r²SCAN": 1.0, "HSE06": 0.83, "DD-PBE0": 0.52, "HISS": 0.49, "HSE06, relaxed": 0.81}, "that_level_with_each_form_at_−1_eV": {"searched as H⁻ on metal": {"r²SCAN": 1.0, "HSE06": 0.83, "DD-PBE0": 0.52, "HISS": 0.49, "HSE06, relaxed": 0.81}, "searched as a hydroxyl beside two trapped electrons": {"r²SCAN": 1.13, "HSE06": 0.98, "DD-PBE0": 0.68, "HISS": 0.79, "HSE06, relaxed": 0.95}}, "stable_charge_at_the_conduction_edge,_before_any_hop": {"r²SCAN": "+1", "HSE06": "+1", "DD-PBE0": "+1", "HISS": "+1", "HSE06, relaxed": "+1"}, "those_methods_agree_on_it": true, "notes": ["At charge 0, the program warns of unconfirmed_state in r²SCAN, HSE06, DD-PBE0, HISS and relaxed HSE06.", "At charge 0, relaxing in HSE06 led to another structure, with a move of 0.5 Å, so that has no value.", "In the first form at −1, the film doesn't go back once the defect is undone, but in r²SCAN stays 0.16 eV over where it began.", "In the second form at −1, in r²SCAN and HSE06, the highest filled level lies over the conduction edge or within 0.3 eV of it, so in a larger cell the band may take its electrons.", "In the second form at −1, a start whose charge was trapped further off, and so doesn't count as this defect's, lay 0.3 eV lower in the search.", "In the second form at −1, the film doesn't go back once the defect is undone, but in r²SCAN stays 0.16 eV over where it began."], "note_on_the_runs": "A run of rough relaxations has up to four, with the time of all and the steps of the longest.", "run_times": ["rough r²SCAN relaxations of a search, in our DFT code, 32 runs (153 to 154 atoms): 46 to 581 s each on 8 vCPUs (AMD EPYC).", "relaxations with a learned potential, and not DFT, 2 runs (154 atoms): 5 to 7 s each on one shared H100.", "r²SCAN relaxation and single point, in our DFT code, 7 runs (153 to 154 atoms): 190 to 979 s each on 8 vCPUs (AMD EPYC, Intel Xeon).", "single points in HSE06, DD-PBE0, HISS, with the search for lower states, in our DFT code, 4 runs (153 to 154 atoms): 33 to 138 s each on one H200.", "HSE06 relaxation and single point, in our DFT code, 4 runs (153 to 154 atoms): 17 to 51 s each on one H200.", "r²SCAN force constants by finite differences, in our DFT code, 3 runs (154 atoms): 225 to 448 s each on 8 vCPUs (AMD EPYC, Intel Xeon).", "the molecule H₂ in each method, in our DFT code (2 atoms): 55 s on one H200.", "rough r²SCAN relaxations of a search, in our DFT code, 26 runs (153 to 154 atoms): 107 to 2,108 s each on 4 vCPUs (AMD EPYC, Intel Xeon).", "single points in HSE06, DD-PBE0, HISS, with the search for lower states, in our DFT code (154 atoms): 56 s on one H100.", "HSE06 relaxation and single point, in our DFT code (154 atoms): 28 s on one H100.", "single points in r²SCAN, HSE06, DD-PBE0, HISS, with the search for lower states, in our DFT code (153 atoms): 91 s on one H200.", "single points in HSE06, with the search for lower states, in our DFT code (153 atoms): 29 s on one H200."]}